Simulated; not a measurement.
{"material": "amorphous SiO₂/largely crystalline HfO₂ with an oxide layer of 50% Ba and 50% Sc", "family": "dipole layers between amorphous silica and largely crystalline hafnia", "design": {"dopant": "Sc", "codopant": "Ba", "share": 50}, "added_cations_1e14_per_cm2": {"Ba": 3.63, "Sc": 3.63}, "method": "Learned potentials made this structure. NEP89 quenched the two films, and PET-MAD relaxed them, and then, with every mass set to 25 u, melted the middle of the stack at 5000 K, held it at 3200 K for 4.5 ps, cooled it to 1400 K in 9 ps and then to 100 K, and relaxed it. r²SCAN at 500 eV (PAW, Γ point, dipole correction) then relaxed it for up to 12 steps, towards 0.12 eV/Å. Atoms tagged 0 stayed where the potentials put them, and those tagged 2 moved as one body. The undoped stacks' and crystalline oxides' values were calculated beforehand in the DFT code, with the same PAW files. A threshold shift is the vacuum step of a blank, which is the same stack with a layer of HfO₂, less this stack's.", "check_against_measurements": "This method missed its check: for six elements, differences between mean shifts were 0.32 V off, where 0.25 was allowed and predicting no change gives 0.44. That supports a large change's direction, and not its size. The other quantities are unchecked. No measured shift was compared for Ba. Measured with Sc alone, in other stacks: −0.05 V for a whole film of its oxide, with fixed charge taken out (Adachi et al., ECS Transactions 11(4), 157, 2007).", "limits": "There is no silicon channel, gate metal or fixed charge, and the layer was put at the interface by hand. The potentials have no explicit long-range electrostatics. PET-MAD's energies favour large dipoles more than r²SCAN's do, so it probably exaggerates differences between layers. The slab's free faces can set its gap. The melt's height is fixed by an assumed volume for each oxide, which the added thickness mostly repeats.", "note": "This is one small glass. Its step scatters from glass to glass by 0.6 to 1.2 V, depending on the layer, so only the mean of many is a prediction. A state's shares are as the DFT code divides it among the atoms, and another division would give other shares.", "zero_of_the_shifts": "The blank only adds HfO₂ to HfO₂, which should shift nothing, yet its vacuum step lies 0.26 ± 0.05 V from that of the stack with no layer, for an unknown cause. So the zero of these shifts is unsure by about that much, and those from the blank were mostly more negative than the measured ones.", "threshold_shift_of_all_cells_V": {"mean": -0.88, "standard_error": 0.081, "cells": 128, "mean_from_the_stack_with_no_layer": -0.615}, "r2SCAN": {"vacuum_step_hafnia_less_silica_eV": -0.332, "slab_gap_eV": 4.112, "highest_filled_state_shares": {"O": 0.95, "Si": 0.0, "Hf": 0.05, "Sc": 0.0, "Ba": 0.0}, "lowest_empty_state_shares": {"O": 0.52, "Si": 0.05, "Hf": 0.27, "Sc": 0.11, "Ba": 0.05}, "threshold_shift_V": -1.445, "largest_force_left_eV_per_angstrom": 0.781, "dopants": {"Ba": {"effective_coordination_number": 6.01, "oxygen_bond_angstrom": 2.762, "share_of_its_oxygens_on_Si": 0.75, "share_of_its_oxygens_on_Hf": 0.35}, "Sc": {"effective_coordination_number": 5.39, "oxygen_bond_angstrom": 2.119, "share_of_its_oxygens_on_Si": 0.57, "share_of_its_oxygens_on_Hf": 0.57}}, "Si_O_Si_bridges": 37, "oxygens_on_one_Si": 22, "O_O_bonds": 0}, "structure_from_the_learned_potentials": {"cell_angstrom": [10.5, 10.5, 30.0], "elements": "O O Si O Si Si Si O O O O Si O O O O O O O Si O Si O Si O Si Si O O Si O Si O O O O O Si O O Si O Si Si O O Si O O O O Si Si O O O Si O Si O O O O O O O O Si O Si Si O O O O O Hf O O Hf Hf Hf O O Hf O O O O O Hf O O Hf Hf Hf Hf O O O O O Hf O Hf O O O Hf O O O O O O O Hf Hf Hf Hf Hf O Hf Hf O O O O O O Hf O O Hf O O O Hf O O Hf O O O Sc Ba Sc O Ba O Ba O Ba O O O O O Sc Sc O O", "tags": "101011100100100101101010100100100100001110111010000001001110011101100010112121111111211222211212121111211221211222221111112121111111211112211111111111111111111111", "positions_angstrom": [[3.572, 1.241, 10.164], [4.858, 1.587, 7.833], [4.822, 6.641, 9.7], [4.294, 5.002, 6.911], [0.068, 4.936, 12.054], [4.169, 1.051, 11.757], [4.262, 4.515, 16.834], [9.667, 4.363, 6.316], [8.791, 8.791, 8.459], [2.817, 1.11, 12.61], [9.619, 6.216, 7.979], [8.195, 3.984, 6.936], [3.86, 5.715, 10.597], [8.882, 0.385, 5.364], [7.023, 5.058, 6.58], [9.908, 4.503, 10.596], [2.601, 3.229, 6.1], [4.9, 10.111, 11.782], [7.51, 3.165, 10.906], [2.325, 1.642, 6.2], [7.695, 5.766, 10.68], [7.65, 1.052, 6.21], [7.56, 2.595, 13.44], [9.894, 7.629, 8.715], [6.069, 4.644, 12.597], [5.708, 5.776, 7.168], [1.197, 8.036, 6.44], [1.699, 5.218, 11.995], [0.794, 8.129, 8.037], [0.125, 5.529, 6.885], [8.229, 8.16, 11.485], [8.999, 10.402, 8.465], [2.305, 1.253, 7.804], [2.766, 7.829, 11.738], [0.942, 1.291, 5.458], [7.701, 0.554, 7.762], [5.988, 5.991, 8.756], [3.509, 1.893, 8.71], [5.711, 7.573, 10.699], [10.481, 9.072, 12.469], [6.583, 3.179, 12.296], [0.524, 9.231, 5.587], [7.044, 7.028, 11.519], [9.564, 7.751, 18.645], [5.328, 2.172, 11.99], [8.339, 3.732, 8.533], [3.005, 6.214, 11.938], [3.242, 3.494, 8.72], [4.696, 9.592, 7.276], [5.389, 7.23, 6.506], [7.774, 2.646, 6.157], [4.857, 0.524, 6.575], [4.173, 8.086, 7.184], [9.96, 6.4, 12.532], [3.883, 7.493, 8.678], [3.593, 0.827, 5.591], [8.347, 4.318, 10.121], [7.478, 4.619, 18.125], [9.808, 7.814, 11.769], [1.544, 5.079, 7.545], [6.196, 0.616, 5.677], [10.215, 3.791, 13.1], [5.3, 4.516, 15.629], [10.387, 7.563, 10.25], [0.556, 6.672, 5.819], [9.377, 0.306, 9.96], [3.941, 6.261, 13.268], [10.387, 0.167, 5.944], [2.803, 8.039, 6.323], [2.924, 4.26, 7.315], [4.821, 10.212, 15.515], [10.269, 0.291, 7.555], [4.945, 2.704, 21.345], [8.463, 1.075, 21.795], [5.988, 4.448, 22.812], [4.73, 3.19, 17.725], [1.713, 6.195, 23.789], [7.235, 5.928, 20.206], [4.113, 9.223, 14.438], [1.438, 5.923, 20.177], [1.186, 5.648, 16.642], [6.468, 9.642, 18.493], [7.764, 2.549, 16.262], [8.278, 7.97, 21.908], [9.398, 0.946, 23.567], [9.788, 2.777, 19.147], [2.416, 9.57, 21.834], [5.986, 0.948, 22.819], [8.184, 2.696, 23.913], [3.042, 7.946, 23.75], [6.876, 6.201, 22.194], [8.641, 9.042, 15.361], [4.415, 5.823, 17.85], [1.713, 9.692, 23.792], [4.034, 7.943, 21.993], [6.876, 2.697, 22.194], [1.362, 2.797, 19.91], [8.182, 6.19, 23.909], [7.448, 2.61, 19.953], [10.002, 7.108, 17.142], [2.464, 6.308, 21.945], [2.837, 4.416, 20.178], [9.4, 4.447, 23.554], [2.352, 7.773, 19.632], [8.236, 0.568, 15.789], [3.038, 0.944, 23.74], [10.461, 2.688, 22.85], [5.591, 0.969, 18.463], [6.876, 9.698, 22.197], [8.346, 4.339, 21.808], [4.875, 6.199, 21.38], [8.182, 9.692, 23.92], [10.46, 6.194, 22.853], [10.46, 9.692, 22.862], [5.986, 7.948, 22.821], [0.673, 4.441, 24.626], [3.957, 4.422, 21.898], [3.974, 0.984, 21.899], [8.306, 7.19, 15.917], [6.747, 2.709, 17.96], [3.568, 1.227, 17.942], [2.776, 4.455, 16.203], [9.398, 7.946, 23.562], [8.878, 4.532, 19.87], [3.04, 4.448, 23.738], [6.323, 0.217, 15.134], [3.062, 0.935, 20.008], [4.893, 9.697, 21.382], [10.448, 4.536, 15.642], [10.272, 9.124, 19.125], [6.312, 6.382, 18.435], [8.136, 0.452, 17.863], [0.673, 0.946, 24.636], [8.968, 0.991, 19.805], [1.124, 5.034, 18.425], [8.001, 5.624, 14.703], [2.005, 2.369, 18.076], [1.712, 2.693, 23.787], [0.672, 7.941, 24.634], [7.364, 10.041, 20.21], [1.671, 9.782, 19.872], [0.267, 4.386, 20.786], [0.443, 0.878, 20.299], [2.416, 2.616, 21.906], [8.822, 3.761, 14.714], [1.788, 2.709, 14.444], [5.837, 5.701, 14.199], [7.96, 7.972, 18.267], [1.555, 9.885, 10.453], [2.541, 9.888, 18.04], [8.223, 0.353, 12.175], [9.852, 6.523, 19.674], [1.251, 9.353, 14.858], [2.217, 7.4, 16.428], [9.857, 1.107, 14.859], [4.964, 9.371, 16.936], [6.47, 6.978, 16.471], [3.734, 0.906, 15.896], [4.569, 8.383, 12.706], [3.502, 8.022, 17.805], [5.344, 8.057, 19.075], [6.447, 7.33, 13.015]]}, "structure_after_r2SCAN": {"cell_angstrom": [10.5, 10.5, 30.0], "elements": "O O Si O Si Si Si O O O O Si O O O O O O O Si O Si O Si O Si Si O O Si O Si O O O O O Si O O Si O Si Si O O Si O O O O Si Si O O O Si O Si O O O O O O O O Si O Si Si O O O O O Hf O O Hf Hf Hf O O Hf O O O O O Hf O O Hf Hf Hf Hf O O O O O Hf O Hf O O O Hf O O O O O O O Hf Hf Hf Hf Hf O Hf Hf O O O O O O Hf O O Hf O O O Hf O O Hf O O O Sc Ba Sc O Ba O Ba O Ba O O O O O Sc Sc O O", "tags": "101011100100100101101010100100100100001110111010000001001110011101100010112121111111211222211212121111211221211222221111112121111111211112211111111111111111111111", "positions_angstrom": [[3.542, 1.101, 10.084], [4.858, 1.587, 7.833], [4.769, 6.56, 9.695], [4.294, 5.002, 6.911], [-0.02, 4.807, 12.03], [4.081, 0.91, 11.683], [3.668, 4.25, 16.535], [9.667, 4.363, 6.316], [8.791, 8.791, 8.459], [2.685, 0.919, 12.461], [9.619, 6.216, 7.979], [8.195, 3.984, 6.936], [3.75, 5.581, 10.455], [8.882, 0.385, 5.364], [7.023, 5.058, 6.58], [9.857, 4.366, 10.573], [2.601, 3.229, 6.1], [4.909, 10.016, 11.773], [7.4, 3.028, 10.793], [2.325, 1.642, 6.2], [7.672, 5.617, 10.697], [7.65, 1.052, 6.21], [7.258, 2.379, 13.283], [9.894, 7.629, 8.715], [5.949, 4.579, 12.393], [5.708, 5.776, 7.168], [1.197, 8.036, 6.44], [1.595, 5.089, 11.894], [0.794, 8.129, 8.037], [0.125, 5.529, 6.885], [8.087, 7.937, 11.567], [8.999, 10.402, 8.465], [2.305, 1.253, 7.804], [2.699, 7.687, 11.576], [0.942, 1.291, 5.458], [7.701, 0.554, 7.762], [5.988, 5.991, 8.756], [3.509, 1.893, 8.71], [5.619, 7.33, 10.867], [10.327, 8.98, 12.447], [6.406, 3.077, 12.122], [0.524, 9.231, 5.587], [6.955, 6.73, 11.667], [8.967, 7.264, 18.002], [5.099, 2.157, 11.833], [8.339, 3.732, 8.533], [2.892, 6.071, 11.794], [3.242, 3.494, 8.72], [4.696, 9.592, 7.276], [5.389, 7.23, 6.506], [7.774, 2.646, 6.157], [4.857, 0.524, 6.575], [4.173, 8.086, 7.184], [9.906, 6.285, 12.546], [3.883, 7.493, 8.678], [3.593, 0.827, 5.591], [8.298, 4.198, 10.119], [6.813, 4.342, 17.764], [9.691, 7.696, 11.769], [1.544, 5.079, 7.545], [6.196, 0.616, 5.677], [10.083, 3.694, 13.081], [4.944, 3.942, 15.556], [10.304, 7.504, 10.259], [0.556, 6.672, 5.819], [9.348, 0.294, 9.965], [3.824, 6.088, 13.124], [10.387, 0.167, 5.944], [2.803, 8.039, 6.323], [2.924, 4.26, 7.315], [4.198, 9.958, 15.36], [10.269, 0.291, 7.555], [4.066, 2.34, 21.01], [7.548, 0.773, 21.475], [5.085, 4.091, 22.482], [3.836, 2.94, 17.543], [0.81, 5.837, 23.459], [6.428, 5.591, 19.873], [3.584, 9.087, 14.162], [0.718, 5.596, 19.794], [0.704, 5.578, 16.096], [5.833, 9.352, 18.074], [7.183, 2.238, 16.095], [7.399, 7.611, 21.565], [8.495, 0.589, 23.237], [9.008, 2.399, 18.852], [1.548, 9.33, 21.556], [5.084, 0.59, 22.489], [7.281, 2.338, 23.583], [2.14, 7.589, 23.42], [5.973, 5.843, 21.864], [8.156, 8.964, 14.833], [3.909, 5.592, 17.444], [0.81, 9.334, 23.462], [3.094, 7.587, 21.599], [5.974, 2.34, 21.864], [0.532, 2.346, 19.638], [7.279, 5.833, 23.579], [6.607, 2.335, 19.525], [9.399, 6.846, 16.436], [1.577, 5.904, 21.626], [1.98, 4.027, 19.812], [8.497, 4.089, 23.224], [1.958, 7.552, 19.643], [7.706, 0.322, 15.592], [2.136, 0.587, 23.41], [9.559, 2.331, 22.52], [4.932, 0.685, 18.02], [5.974, 9.341, 21.867], [7.493, 3.958, 21.47], [3.992, 5.828, 21.052], [7.279, 9.335, 23.59], [9.558, 5.836, 22.523], [9.558, 9.335, 22.532], [5.083, 7.591, 22.491], [-0.23, 4.084, 24.296], [3.078, 4.061, 21.579], [3.1, 0.607, 21.628], [7.66, 7.041, 15.209], [5.894, 2.544, 17.55], [2.836, 0.967, 17.769], [2.318, 4.358, 15.671], [8.496, 7.589, 23.232], [8.042, 4.149, 19.527], [2.138, 4.091, 23.408], [5.717, -0.014, 15.144], [2.222, 0.639, 19.713], [4.018, 9.348, 21.039], [10.068, 4.008, 15.75], [9.862, 8.422, 18.64], [5.799, 6.143, 18.018], [7.642, -0.073, 17.59], [-0.23, 0.589, 24.306], [8.108, 0.696, 19.504], [1.133, 5.65, 17.904], [7.676, 5.146, 14.518], [1.222, 2.099, 17.788], [0.809, 2.336, 23.457], [-0.231, 7.583, 24.304], [6.522, 9.72, 19.879], [0.941, 9.387, 19.535], [-0.494, 4.068, 20.279], [-0.433, 0.395, 19.917], [1.534, 2.253, 21.592], [8.544, 3.312, 14.701], [1.386, 2.336, 14.34], [5.476, 5.314, 14.186], [7.372, 7.632, 17.699], [1.397, 9.935, 10.535], [1.88, 9.553, 17.752], [8.033, 0.155, 12.119], [9.078, 5.958, 18.963], [0.773, 9.33, 14.907], [1.798, 7.282, 15.857], [9.296, 1.104, 14.698], [4.274, 8.966, 16.66], [5.891, 6.62, 15.875], [3.069, 0.61, 15.729], [4.404, 8.239, 12.636], [2.861, 7.62, 17.569], [4.794, 7.73, 18.708], [6.438, 7.068, 13.216]]}, "run_times": ["melt and quench of 2 cells with the learned potential PET-MAD, 64 runs (162 atoms): 1,989 to 7,762 s each on 4 vCPUs (AMD EPYC, Intel Xeon).", "r²SCAN relaxation, 128 runs (162 atoms): 109 to 644 s each on 16 vCPUs (AMD EPYC, Intel Xeon).", "HSE06 single point, 4 runs (162 atoms): 524 to 730 s each on 16 vCPUs (AMD EPYC)."]}